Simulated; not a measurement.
{"formula": "Li3Er2BiS6", "space_group": "C2/m", "property": "refractive index and optical absorption", "method": {"name": "r²SCAN by independent particles, moved to HSE06's gap, without excitons, local fields, phonons or spin–orbit coupling", "program": "our DFT code", "known_error": "We have no test with 4f electrons held in the core, and in our tests on 54 other crystals with direct gaps over 1.2 eV, it missed the refractive index measured below the gap by 3% on average."}, "notes": ["If p, d or f levels of Bi form a band edge, spin–orbit coupling mixes them, which can brighten a weak or forbidden transition, though not one that parity forbids, and can shrink the spread between polarisations. The 4f electrons of Er are held in the core, so every transition from or to them is missing, and the real crystal can absorb light below these onsets.", "The onsets share the error of HSE06's gap. In our tests on 56 compounds of Tl, Pb or Bi, HSE06 without spin–orbit coupling missed the measured gap by 0.5 eV on average, and was usually too wide.", "Coordinates of k are in the reciprocal axes of the conventional cell.", "The remaining notes are on the crystal's structure and ground state.", "Er is calculated as trivalent, with its 4f electrons held in the core, so their moment and levels are left out. Its PAW file is pslibrary's, regenerated with an added f projector that was set by agreement with VASP.", "Without spin–orbit coupling, the gap in r²SCAN of a compound of Pb, Bi or Po can be far wider than the real one, as it is in PbTe and Bi₂Te₃.", "With spin–orbit coupling a gap in r²SCAN is usually too narrow, so it needn't be nearer the real one than the gap without.", "The ground state's values with spin–orbit coupling are our DFT code's without it, plus the changes that VASP finds in r²SCAN, since our DFT code can't add it with our PAW files that hold 4f electrons in the core."], "caution": "Some of these results are doubtful; see the notes after them.", "structure": {"cell": {"a": 6.767, "b": 11.722, "c": 6.596, "beta": 110.06}, "sites": [["Li", "2a", 0, 0, 0], ["Li", "4g", 0, 0.3372, 0], ["Er", "4h", 0, 0.1671, 0.5], ["Bi", "2d", 0, 0.5, 0.5], ["S", "4i", 0.2411, 0, 0.7524], ["S", "8j", 0.2446, 0.1715, 0.2493]], "relaxed_in": "r²SCAN", "starting_structure": "a calculated one from the Alexandria database"}, "values": {"refractive_index_at_long_wavelengths": 2.52, "electronic_permittivity": 6.33, "refractive_index_at_589_nm": 2.67, "refractive_index_at_589_nm_by_polarisation": {"perpendicular to the ab plane": 2.58, "along a": 2.72, "along b": 2.72}, "birefringence_at_long_wavelengths": 0.114, "birefringence_at_589_nm": 0.137, "abbe_number": 13, "onset_of_direct_absorption_at_1_per_μm_eV": 3.88, "onset_above_band_gap_eV": 0.59, "onset_of_direct_absorption_at_10_per_μm_eV": 3.97, "direct_absorption_at_589_nm_per_μm": 0, "efficiency_of_an_ideal_solar_cell_0.5_μm_thick_by_direct_absorption_percent": 0.2}, "ground_state": {"method": "r²SCAN", "program": "our DFT code", "energy_above_hull_meV_per_atom": 3, "magnetic_order_without_4f_moments": "none"}, "notes_on_the_results": {"notes": ["Every transition is moved up by 0.46 eV, which makes the least direct gap 3.71 eV, as in HSE06. The band gap in HSE06 is 3.28 eV, and without phonons nothing is absorbed between the two.", "The transition across r²SCAN's least direct gap, at a point near k = (0, 0.86, 0), is weak: its Kane energy 2|p|²/m is 0.17 eV, as a mean over polarisations. The first transition at that point whose mean Kane energy is 1 eV or more lies 0.45 eV higher.", "Some polarisation reaches 1 per μm at 3.78 eV, and at 3.92 eV all of them do, a spread of 0.14 eV. The first polarisation lies along b and the last nearly perpendicular to the bc plane, 90° apart.", "Up to 11 eV, the mean ε₂, smoothed by 0.1 eV, has peaks of 16 at 5.1 eV and 7.6 at 7.2 eV.", "Spin–orbit coupling, which is left out, narrows the least direct gap by an estimated 0.61 eV, and may move the onsets by as much. A solar cell's efficiency could be far from this one.", "The remaining notes are on the crystal's structure and ground state.", "The ground state's band edges weren't searched for again with spin–orbit coupling, so its gap with that may be too wide."]}, "run_times": {"this_property": ["Our DFT code, HSE06 single point with band energies (12 atoms, 36 k-points, bands at 5 k-points): 90 s on 16 vCPUs (Intel Xeon).", "Our DFT code, r²SCAN single point with independent-particle optics (12 atoms, 80 k-points, 99 bands, k·p interpolation between the k-points): 93 s on 4 vCPUs (Intel Xeon).", "Our DFT code, r²SCAN single point with independent-particle optics (12 atoms, 80 k-points, 1 k-point for the optics, 33 empty bands): 32 s on 4 vCPUs (Intel Xeon).", "Together these used 32 vCPU-minutes."]}}